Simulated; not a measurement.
{"formula": "CsVO3", "space_group": "Pbcm", "property": "refractive index and optical absorption", "method": {"name": "r²SCAN by independent particles, moved to HSE06's gap, without excitons, local fields, phonons or spin–orbit coupling", "program": "dft", "known_error": "In our tests on 54 crystals with direct gaps over 1.2 eV, it missed the refractive index measured below the gap by 3% on average, while Abbe numbers were about a quarter too high, and absorption near the edge was often only half the measured."}, "notes": ["The onsets share the error of HSE06's gap. In our tests on 35 oxides of early transition metals to which it gave over 4 eV, HSE06's gap was always wider than the measured one, mostly an edge of absorption, by 1.0 eV on average.", "Coordinates of k are in the reciprocal axes of the conventional cell.", "The remaining notes are on the crystal's structure and ground state.", "In a chromate or an alkali metal's vanadate, the gap in r²SCAN can be too wide, as four were by 15 to 23% in our tests."], "caution": "The crystal's structure or ground state is in some doubt; see the notes after the results.", "structure": {"cell": {"a": 5.458, "b": 12.305, "c": 5.783}, "sites": [["Cs", "4d", 0.0859, 0.0977, 0.25], ["V", "4d", 0.4494, 0.8279, 0.25], ["O", "4c", 0.4588, 0.25, 0], ["O", "4d", 0.1514, 0.8471, 0.25], ["O", "4d", 0.4102, 0.4451, 0.25]], "relaxed_in": "r²SCAN", "starting_structure": "a measured one from the Crystallography Open Database"}, "values": {"refractive_index_at_long_wavelengths": 1.83, "electronic_permittivity": 3.36, "refractive_index_at_589_nm": 1.87, "refractive_index_at_589_nm_by_polarisation": {"along a": 1.92, "along b": 1.91, "along c": 1.79}, "birefringence_at_long_wavelengths": 0.128, "birefringence_at_589_nm": 0.132, "abbe_number": 28, "onset_of_direct_absorption_at_1_per_μm_eV": 4.76, "onset_above_band_gap_eV": 0.05, "onset_of_direct_absorption_at_10_per_μm_eV": 4.88, "direct_absorption_at_589_nm_per_μm": 0, "efficiency_of_an_ideal_solar_cell_0.5_μm_thick_by_direct_absorption_percent": 0.0}, "ground_state": {"method": "r²SCAN", "program": "dft", "energy_above_hull_meV_per_atom": 0, "magnetic_order": "none"}, "notes_on_the_results": {"notes": ["Every transition is moved up by 1.24 eV, which makes the least direct gap 4.75 eV, as in HSE06. The band gap in HSE06 is 4.71 eV, and without phonons nothing is absorbed between the two.", "The transition across r²SCAN's least direct gap, at the zone-boundary point k = (0.5, 0, 0), is weak: its Kane energy 2|p|²/m is 0.20 eV, as a mean over polarisations (0.00 along a, 0.60 along b and 0.00 along c). The first transition at that point whose mean Kane energy is 1 eV or more lies 1.16 eV higher.", "The polarisations' onsets lie close together: their spread, from where one reaches 1 per μm to where all do, is 0.06 eV.", "Up to 12 eV, the mean ε₂, smoothed, has 7 peaks, of which the lowest in energy and the most prominent are 1.7 at 5.1 eV, 5.0 at 6.0 eV, 3.1 at 7.8 eV and 4.8 at 9.3 eV.", "The remaining notes are on the crystal's structure and ground state.", "Learned potentials relaxed some other structures of this formula and put them higher, and DFT didn't calculate them, so one may still be lower."]}, "run_times": {"this_property": ["HSE06 single point with band energies (20 atoms, 18 k-points, bands at 7 k-points): 16 s on 16 vCPUs (AMD EPYC).", "r²SCAN single point with independent-particle optics, 2 runs (20 atoms, 48 k-points): 25 s (1 k-point for the optics, 61 empty bands) and 8.1 min (96 empty bands) on 4 vCPUs (AMD EPYC).", "Together these used 38 vCPU-minutes."]}}